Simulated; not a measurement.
{"step": "cyclo[CH(SiCl)CHCHCHCH]* → cyclo[CH(Si)CHCHCHCH]* + Cl*", "face": "CoSi₂(110)", "about": "Part of a network of reactions for the thermal atomic layer deposition of CoSi2 on itself. The slab was cut from the crystal at rev-vdW-DF2's lattice (a = 5.349 Å), and is 7.6 Å thick, with its lowest 60% of atoms held and Co and Si outermost. In rev-vdW-DF2 its surface energy is 16% above that of the lowest face that was tried, (111), at chemical potentials midway between those of the film's equilibria with its two neighbouring solids. In rev-vdW-DF2's tests of this slab with Cl, CO and an adatom, a finer k-mesh than the energies' moved an energy of adsorption by up to 0.03 eV (1.8%), a wider cell (where the site was the same) by 0.02 eV (1.3%), and more held layers by 0.03 eV (1.8%), where the percentages are of those energies' mean size.", "method": "Plane-wave PAW DFT in our DFT code. rev-vdW-DF2 made the structures and vibrations, from starts that learned potentials proposed, and r²SCAN+rVV10, optB88-vdW and RPBE are single points on those structures. optB88-vdW is close kin to rev-vdW-DF2, so their agreement shows little, and RPBE has no dispersion, so it binds large fragments too weakly. A star marks what is adsorbed. Each fragment is alone in its cell on a clean face, where a film that grows is crowded and rough. Energies are electronic, with no zero-point energy unless they say so. The slab is Co30Si60, with its lowest 54 atoms held, in a cell of 1.21 nm² by 25 Å, with a dipole correction. Its k-mesh is 2×2 shifted for structures and 3×3 shifted for energies, which are extrapolated from a Gaussian smearing of 0.2 eV. Each energy had a search for lower electronic states. rev-vdW-DF2's also tested for a magnet, and the other methods have spin only where it found one. Wavenumbers are with the slab held still, so by the reduced mass the stretch of a bond to one of its atoms is too low, by up to about half where that atom is much the lighter. Reactants and products are each at their lowest found, and apart, from runs that aren't among those timed here. Atoms count as bonded within 1.22 times the sum of their covalent radii plus 0.1 Å, and hollows of different stacking aren't told apart.", "search": "The learned potential PET-MAD began 18 scans and 40 guesses with the bonds half made, and refined the lowest, which it also tried at 24 other places. Another learned potential climbed from 32 copies of the lowest tops. DFT tried 3 of the lowest paths, and a lower one may exist. Moves between sites and conformers are taken to be faster than the step. One calculator jumped between all these structures, which is the likely cause of any warning on its trajectory's energy.", "known_errors": ["Against 15 barriers of small molecules on Ru, Rh, Ir and NiAl, derived from measurements (three are those of functionals that match molecular beams, one of them RPBE), the mean absolute error was 0.41 eV (46% of the mean size) in rev-vdW-DF2, 0.50 (55%) in r²SCAN+rVV10, 0.35 (39%) in optB88-vdW and 0.16 (18%) in RPBE. On average rev-vdW-DF2 put the 7 from the gas 0.56 eV (77%) too low, the 5 splittings on the surface 0.29 eV (31%) too low and the 3 recombinations 0.28 eV (22%) too high. In rev-vdW-DF2, 29 differences between them of over 0.2 eV (0.87 on average) were 58% off, and 86% had the right sign. So rev-vdW-DF2 missed our pass mark (0.2 eV and 25%, with differences under 50% off and 85% right in sign). RPBE met it. Trends between faces are barely tested. No measured case had a halogen, a precursor or a large ligand, or was on Mo or a silicide.", "A random 162 steps were searched again on PET-MAD alone, about three times as hard and from another seed. In rev-vdW-DF2 its top was over 0.1 eV lower (about 14% of a typical barrier) in 24, and that much higher in 11. Only 10 of the lower ones were converged saddles that lead to the products, and those were at most 0.5 eV lower.", "As a test of the program alone, VASP made r²SCAN+rVV10 single points on the same structures for 1099 steps of smaller fragments without spin. Its barriers differed from our DFT code's by a mean 0.004 eV (0.6% of their mean size), and by at most 0.03."], "outcome": "The top is a saddle that was converged on DFT's forces, with a negative curvature along its mode. DFT relaxations from its two sides gave the structures before and after it. Those could stop at 0.05 eV/Å, so either may be a shelf and no true minimum.", "top_above_the_reactants_eV": {"rev-vdW-DF2": 0.58, "r²SCAN+rVV10": 0.76, "optB88-vdW": 0.58, "RPBE": 0.3, "range": "0.46 eV, 83% of their mean size (0.18 eV without RPBE)"}, "reaction_energy_eV": {"rev-vdW-DF2": 0.17, "r²SCAN+rVV10": 0.11, "optB88-vdW": 0.21, "RPBE": -0.23, "range": "0.44 eV, 244% of their mean size (0.10 eV without RPBE)", "signs": "differ, but only by RPBE's"}, "rates": {"about": "By transition-state theory, at kT/h over the highest in free energy of the top and the two sides, with no tunnelling, diffusion or count of equivalent paths. Where two fragments meet, a constant is per site, and is to be multiplied by both coverages. The adsorbate's atoms vibrate harmonically on a rigid slab, with imaginary modes and those under 50 cm⁻¹ raised to that, which understates the entropy of what is loosely bound.", "°C": [200, 300, 400], "forward": {"rev-vdW-DF2_zero_point_change_to_the_top_eV": -0.04, "rev-vdW-DF2_prefactor_over_the_top_at_300_°C_per_s": "1.4e+14", "log10_rate_constant_per_s": {"rev-vdW-DF2": [8.3, 9.4, 10.2], "r²SCAN+rVV10": [6.3, 7.8, 8.8], "optB88-vdW": [8.3, 9.4, 10.2], "RPBE": [11.3, 11.9, 12.3], "range": [5.0, 4.1, 3.5], "range_without_RPBE": [2.0, 1.6, 1.4]}}, "backward": {"rev-vdW-DF2_zero_point_change_to_the_top_eV": -0.01, "rev-vdW-DF2_prefactor_over_the_top_at_300_°C_per_s": "1.5e+12", "log10_rate_constant_per_s": {"rev-vdW-DF2": [7.9, 8.7, 9.2], "r²SCAN+rVV10": [5.3, 6.5, 7.3], "optB88-vdW": [8.3, 9.0, 9.5], "RPBE": [6.7, 7.7, 8.3], "range": [3.0, 2.5, 2.2], "range_without_RPBE": [3.0, 2.5, 2.2]}}}, "in_rev-vdW-DF2": {"apart": {"cyclo[CH(SiCl)CHCHCHCH]*": "Si to 1 Co and 2 Si; C to 1 Si (×2); C to 1 Co (×2)", "Cl*": "Cl to 1 Co and 1 Si", "cyclo[CH(Si)CHCHCHCH]*": "Si to 2 Co and 4 Si"}, "along_the_path": {"before": {"eV_against_the_top_on_the_structures_mesh": -0.3, "parting_Cl1–Si2_Å": 2.11, "bonded": "Si to 1 Co and 2 Si; C to 1 Co (×2)"}, "top": {"eV_against_the_top_on_the_structures_mesh": 0.0, "parting_Cl1–Si2_Å": 2.77, "bonded": "Cl to 1 Co; Si to 2 Co and 4 Si; C to 1 Co"}, "after": {"eV_against_the_top_on_the_structures_mesh": -0.47, "parting_Cl1–Si2_Å": 4.12, "bonded": "Cl to 1 Co and 1 Si; Si to 2 Co and 4 Si"}}, "at_the_top": {"bonds_to_the_slab_Å": {"Cl1–Co(s)": [2.31], "Si2–Si(s)": [2.55, 2.58, 2.66, 2.73], "Si2–Co(s)": [2.55, 2.78], "C5–Co(s)": [2.32]}, "own_bonds_Å": {"Si2–C3": 1.94, "C3–C5": 1.5, "C5–C7": 1.4, "C7–C9": 1.46, "C3–C11": 1.48, "C9–C11": 1.36}, "bader_charge_e": -0.29, "bader_charges_e": {"Cl1": -0.58, "Si2": 0.83, "C3": -0.57, "C5": -0.12, "C7": -0.09, "C9": -0.03, "C11": -0.04}, "work_function_eV": {"clean": 5.09, "with_it": 4.81}, "d_band_centre_of_the_bonded_atoms_when_clean_eV": -1.17, "largest_move_of_a_slab_atom_Å": 0.35, "wavenumbers_cm-1": "68i 67 77 82 93 127 159 189 220 230 271 428 551 684 751 776 785 802 880 901 905 926 974 1012 1059 1088 1201 1257 1347 1393 1510 3019 3109 3115 3127 3132", "structure_Å": "Cl1 0.00 0.00 2.53; Si2 -2.28 -0.85 1.20; C3 -3.08 -1.19 2.93; H4 -2.33 -1.59 3.62; C5 -4.20 -2.10 2.52; H6 -4.11 -3.19 2.54; C7 -5.40 -1.39 2.60; H8 -6.39 -1.84 2.57; C9 -5.11 -0.05 3.08; H10 -5.86 0.73 3.20; C11 -3.78 0.07 3.32; H12 -3.25 0.96 3.65; Co(s) -0.05 -0.09 0.22; Co(s) -4.75 -1.74 0.29; Si(s) -4.22 0.51 -0.01; Si(s) -2.97 -3.18 -0.06; Si(s) -1.88 1.39 -0.01; Si(s) -0.62 -2.38 0.02"}}, "run_times": ["a search for a fragment's poses with the learned potential PET-MAD (102 atoms): 769 s on 16 vCPUs (Intel Xeon).", "a search for a step's saddles with the learned potential PET-MAD (102 atoms): 914 s on 16 vCPUs (AMD EPYC).", "rev-vdW-DF2 search for a saddle and its ends in our DFT code, with the learned potential PET-MAD choosing the steps (102 atoms): 1,758 s on 16 vCPUs (Intel Xeon).", "rev-vdW-DF2 relaxation of a slab in our DFT code (90 atoms): 25 s on 16 vCPUs (AMD EPYC).", "rev-vdW-DF2 single point on a slab in our DFT code, with a search for lower electronic states, 3 runs (90 to 102 atoms): 59 to 470 s each on 16 vCPUs (AMD EPYC, Intel Xeon).", "r²SCAN+rVV10 single point on a slab in our DFT code, with a search for lower electronic states, 2 runs (90 to 102 atoms): 132 to 256 s each on 16 vCPUs (AMD EPYC, Intel Xeon).", "optB88-vdW single point on a slab in our DFT code, with a search for lower electronic states, 2 runs (90 to 102 atoms): 52 to 154 s each on 16 vCPUs (AMD EPYC, Intel Xeon).", "RPBE single point on a slab in our DFT code, with a search for lower electronic states, 2 runs (90 to 102 atoms): 38 to 42 s each on 16 vCPUs (AMD EPYC).", "searches for saddles and their ends with a learned potential, and not DFT (102 atoms): 31 s on one shared H100.", "rev-vdW-DF2 force constants of an adsorbate by finite differences in our DFT code, 2 runs (102 atoms): 557 to 703 s each on 16 vCPUs (AMD EPYC)."]}